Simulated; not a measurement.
{"formula": "In2SBr", "space_group": "C2/m", "property": "one free layer's structure and bands, and the energy to peel it off the crystal", "method": {"name": "r²SCAN+rVV10, with HSE06 for the gap that is marked so", "program": "dft", "known_error": "In our tests its exfoliation energies lay within the wide scatter of measurements for three crystals and 35% under the one measurement for a fourth, the gaps of 11 monolayers were on average a fifth narrower than tunnelling spectra give on a substrate (which itself narrows them), and the ionisation energies of three dichalcogenides were within 0.15 eV of the usual values on a substrate, so that with the narrow gaps their affinities came out 0.4 to 0.6 eV too large, while wide-gap BN's ionisation energy was 1.5 eV too small. Those tests were all without HSE06."}, "notes": ["Here k is in the reciprocal vectors of the layer's cell.", "The layer's values leave out spin–orbit coupling.", "The layer was relaxed with about 14 Å of vacuum between its images, keeping its symmetry, and wasn't tested for distortions or unstable vibrations. Its cell is converged to about 0.3% by its stress, with any steps made between relaxations in fixed cells.", "The space group and the ground state are the bulk crystal's, as are the sizes of the errors in the later notes, though their warnings about the method hold for the layer too.", "The remaining notes are on the crystal's structure and ground state.", "The gap in r²SCAN+rVV10 is typically 20 to 30% too narrow, by our tests."], "caution": "Some of these results are doubtful; see the notes after them.", "structure": {"free_layer": {"layer_group_in_its_standard_setting": "c2/m11", "cell": {"a": 3.942, "b": 5.897, "gamma": 109.53}, "columns": ["element", "x", "y", "height_Å"], "atoms": [["In", 0.6927, 0.3853, -4.296], ["In", 0.1117, 0.2234, -0.61], ["In", 0.8883, 0.7766, 0.61], ["In", 0.3073, 0.6147, 4.296], ["S", 0.7298, 0.4596, -1.471], ["S", 0.2702, 0.5404, 1.471], ["Br", 0.0074, 0.0147, -3.411], ["Br", 0.9926, 0.9853, 3.411]], "relaxed_in": "r²SCAN+rVV10"}, "bulk_crystal": {"cell": {"a": 11.149, "b": 3.972, "c": 10.651, "beta": 94.34}, "sites": [["In", "4i", 0.109, 0, 0.4454], ["In", "4i", 0.3386, 0, 0.9069], ["S", "4i", 0.2816, 0, 0.6381], ["Br", "4i", 0.0173, 0, 0.82]], "relaxed_in": "r²SCAN+rVV10", "starting_structure": "a calculated one from the Alexandria database"}}, "values": {"exfoliation_energy_meV_per_Å2": 22.8, "exfoliation_energy_meV_per_atom": 63, "layer_band_gap_eV": 2.49, "layer_gap_is_direct": null, "layer_least_direct_gap_eV": 2.57, "layer_least_direct_gap_at": "a point near k = (0, 0.32)", "layer_band_gap_hse06_eV": 2.94, "layer_ionisation_energy_eV": 5.65, "layer_electron_affinity_eV": 3.16, "layer_magnetic_order": "none", "layer_thickness_between_outermost_nuclei_Å": 8.59, "layer_strain_when_freed_percent": {"least": -0.7, "greatest": -0.3}, "layer_spacing_in_the_crystal_Å": 10.62, "shortest_contact_between_layers_Å": 3.52}, "ground_state": {"method": "r²SCAN+rVV10", "program": "dft", "energy_above_hull_meV_per_atom": 47, "magnetic_order": "none"}, "notes_on_the_results": {"notes": ["The layer's gap comes out indirect, with its valence top at a point near k = (0.28, 0.28) and its conduction bottom at a point near k = (0, 0.32), but by under 0.1 eV, too little for the method to settle.", "In HSE06, by the DFT code, at the same positions and without spin–orbit coupling, the layer's gap is 2.94 eV, direct or nearly so. The crystal's gap in HSE06 is 1.78 eV.", "The shortest contact between the crystal's layers is In–In, which may be partly a chemical bond, unlike those in the van der Waals crystals of our tests."]}, "run_times": {"this_property": ["r²SCAN+rVV10 single point, 7 runs (8 atoms): from 11 s to 30 s (both of those: 108 k-points) on 4 vCPUs (Intel Xeon), summing to 1.9 min.", "r²SCAN+rVV10 single point, 2 runs (8 atoms, 108 k-points): 11 to 13 s each on 16 vCPUs (Intel Xeon).", "r²SCAN+rVV10 relaxation in a fixed cell, 4 runs (8 atoms, 36 k-points, cell with vacuum): from 10 s (6 steps) to 17 s (5 steps) on 16 vCPUs, summing to 57 s.", "r²SCAN+rVV10 single point with band energies, 2 runs (8 atoms, 36 k-points, cell with vacuum): 10 s (bands at 28 k-points) and 12 s (bands at 53 k-points) on 16 vCPUs (Intel Xeon).", "HSE06 single point with band energies, 2 runs (8 atoms): 23 s (20 k-points, bands at 4 k-points, cell with vacuum) and 26 s (96 k-points, bands at 5 k-points) on 16 vCPUs (Intel Xeon).", "Together these used 48 vCPU-minutes."]}}